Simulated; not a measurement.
{"formula": "Ni2AuGe4", "space_group": "R-3m", "property": "orbital make-up of the electronic states", "method": {"name": "r²SCAN, with Löwdin's projections of the states", "program": "our DFT code", "known_error": "In our tests on 61 crystals, our DFT code and VASP agreed within 0.05 eV on a centre and 1 point on a share nine times in ten, but another choice of orbitals often changes a share by 10 to 60% of itself, and typically moves a centre by 0.1 eV, or by 0.3 for an early metal's d and 0.7 for a metal's p."}, "notes": ["Our DFT code projects the states on free atoms' orbitals, made orthogonal by Löwdin's method, and our own script averages over energy, so counts and shares are approximate.", "A shell's centre is the mean energy of the middle 80% of its filled states, over all its element's atoms, and its marks are the means around their 10% and 90% points. Its count includes its share of the bonds, so a formally empty shell has one too.", "Energies are from the Fermi level, and states are counted down to −12 eV, or −17 for Ge 4s and Ge 4p. A shell may have gaps between its marks, so its centre is a mean and needn't be a level. Weight in a distant band can pull a mark far out, and the centre too.", "Densities of states are of both spins, and are converged to about 5%, except beside narrow peaks and in dips. Those at the Fermi level are averaged over about 0.1 eV, so beside a steep edge they take in its tail.", "The rest of the states lies in shells that aren't named, such as most elements' outer s, or in no orbital, as between the atoms. Most metals' empty p shells aren't projected on, so their neighbours' counts and shares take in part of that weight.", "These states are calculated without spin–orbit coupling, which would split Au 5d."], "structure": {"cell": {"a": 3.897, "c": 25.288}, "sites": [["Ni", "6c", 0, 0, 0.1025], ["Au", "3a", 0, 0, 0], ["Ge", "6c", 0, 0, 0.1984], ["Ge", "6c", 0, 0, 0.395]], "relaxed_in": "r²SCAN", "starting_structure": "a calculated one from the Alexandria database"}, "values": {"filled_shells": {"Ni 3d": {"electrons_per_atom": 8.9, "centre_eV": -2.62, "lower_mark_eV": -4.4, "upper_mark_eV": -1.4}, "Au 5d": {"electrons_per_atom": 9.6, "centre_eV": -5.18, "lower_mark_eV": -6.4, "upper_mark_eV": -3.3}, "Ge 4s": {"electrons_per_atom": 1.5, "centre_eV": -8.85, "lower_mark_eV": -11.8, "upper_mark_eV": -2.9}, "Ge 4p": {"electrons_per_atom": 2.7, "centre_eV": -4.15, "lower_mark_eV": -8.9, "upper_mark_eV": -1.0}}, "states_at_the_fermi_level_per_eV_per_atom": 0.32, "mean_states_per_eV_per_atom_in_ranges_from_the_fermi_level": {"−1.5 to 0 eV": 0.42, "−0.3 to 0 eV": 0.31, "0 to 0.3 eV": 0.34, "0 to 1.5 eV": 0.35}, "shares_at_the_fermi_level_percent": {"Ge 4p": 43, "Ni 3d": 32, "Ge 4s": 13, "Au 5d": 5, "the rest": 7}, "states_at_the_fermi_level_per_eV_per_atom_of_its_element": {"Ni 3d": 0.36, "Au 5d": 0.12, "Ge 4s": 0.074, "Ge 4p": 0.24}}, "ground_state": {"method": "r²SCAN", "program": "our DFT code", "energy_above_hull_meV_per_atom": 26, "magnetic_order": "none"}, "notes_on_the_results": {"notes": ["Within 1.5 eV of the Fermi level the density of states, per eV and atom and averaged over about 0.1 eV, is highest (0.69) at the lower end of that range. Within 1.5 eV of the Fermi level it is lowest (0.30) at +0.55 eV."]}, "run_times": {"this_property": ["Our DFT code, r²SCAN single point with density of states (7 atoms, 11×11×11 k-mesh, 20×20×20 k-mesh for the density of states): 29 s on 16 vCPUs (AMD EPYC)."]}}